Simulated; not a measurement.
{"formula": "SrNi2As2", "space_group": "P4/nmm", "property": "Bader charges", "method": {"name": "r²SCAN, with Bader's analysis of the density", "program": "our DFT code", "known_error": "In our tests on over 100 crystals, our DFT code's and VASP's mean charges of an element differed by 0.01 e in the median, and by about 0.3 e at most, in perchlorates, where our DFT code's match a calculation with all the electrons."}, "notes": ["Sites are numbered by element in the order of the structure's list, and are given only where an element's atoms differ by 0.05 e or more.", "A Bader charge is not an oxidation state: in a salt it's usually smaller, and in an alloy it also counts how the atoms share the space.", "Our own script averages the atoms' charges, and gives any maximum of the density on a bond between two like atoms of a non-metal or metalloid to those atoms.", "Electrons between the atoms, as in an electride, count as an atom's unless the density has a maximum there."], "caution": "The crystal's structure or ground state is in some doubt; see the notes after the results.", "structure": {"origin_choice": 2, "cell": {"a": 4.228, "c": 9.621}, "sites": [["Sr", "2c", 0.25, 0.25, 0.2489], ["Ni", "2a", 0.75, 0.25, 0], ["Ni", "2c", 0.25, 0.25, 0.6167], ["As", "2b", 0.75, 0.25, 0.5], ["As", "2c", 0.25, 0.25, 0.8735]], "relaxed_in": "r²SCAN", "starting_structure": "a calculated one from the Alexandria database"}, "values": {"mean_charges_e": {"Sr": 1.38, "Ni": -0.07, "As": -0.62}, "charges_of_unlike_sites_e": {"Ni1": -0.02, "Ni2": -0.13, "As1": -0.45, "As2": -0.78}, "mean_basin_volumes_Å3": {"Sr": 16.9, "Ni": 13.9, "As": 20.6}}, "ground_state": {"method": "r²SCAN", "program": "our DFT code", "energy_above_hull_meV_per_atom": 27, "magnetic_order": "none"}, "notes_on_the_results": {"notes": ["The remaining notes are on the crystal's structure and ground state.", "The crystal lies 27 meV per atom above another structure of this formula, one from the Materials Project in space group I4/mmm."]}, "run_times": {"this_property": ["Our DFT code, r²SCAN single point with Bader charges (10 atoms, 576 k-points): 70 s on 4 vCPUs (Intel Xeon)."]}}